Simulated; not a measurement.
{"material": "amorphous SiO₂/largely crystalline HfO₂ with an oxide layer of Sm", "family": "dipole layers between amorphous silica and largely crystalline hafnia", "design": {"dopant": "Sm", "codopant": null, "share": 50}, "added_cations_1e14_per_cm2": {"Sm": 7.26}, "method": "Learned potentials made this structure. NEP89 quenched the two films, and PET-MAD relaxed them, and then, with every mass set to 25 u, melted the middle of the stack at 5000 K, held it at 3200 K for 4.5 ps, cooled it to 1400 K in 9 ps and then to 100 K, and relaxed it. r²SCAN in our DFT code at 500 eV (PAW, Γ point, dipole correction) then relaxed it for up to 12 steps, towards 0.12 eV/Å. Atoms tagged 0 stayed where the potentials put them, and those tagged 2 moved as one body. The undoped stacks' and crystalline oxides' values were calculated beforehand in our DFT code, with the same PAW files. A threshold shift is the vacuum step of a blank, which is the same stack with a layer of HfO₂, less this stack's. The learned potential is poor for open 4f shells, so it melted Y in place of Sm, and only the DFT relaxation tells the two apart. There Sm is trivalent, with its 4f electrons held in the core, so their levels are left out of the gap.", "check_against_measurements": "This method missed its check: for six elements, differences between mean shifts were 0.32 V off, where 0.25 was allowed and predicting no change gives 0.44. That supports a large change's direction, and not its size. The other quantities are unchecked. No measured shift was compared for Sm.", "limits": "There is no silicon channel, gate metal or fixed charge, and the layer was put at the interface by hand. The potentials have no explicit long-range electrostatics. PET-MAD's energies favour large dipoles more than r²SCAN's do, so it probably exaggerates differences between layers. The slab's free faces can set its gap. The melt's height is fixed by an assumed volume for each oxide, which the added thickness mostly repeats.", "note": "This is one small glass. Its step scatters from glass to glass by 0.6 to 1.2 V, depending on the layer, so only the mean of many is a prediction. A state's shares are as our DFT code divides it among the atoms, and another division would give other shares.", "caution": "Some of these results are doubtful; see the notes after them.", "zero_of_the_shifts": "The blank only adds HfO₂ to HfO₂, which should shift nothing, yet its vacuum step lies 0.26 ± 0.05 V from that of the stack with no layer, for an unknown cause. So the zero of these shifts is unsure by about that much, and those from the blank were mostly more negative than the measured ones.", "threshold_shift_of_all_cells_V": {"mean": -0.612, "standard_error": 0.08, "cells": 127, "mean_from_the_stack_with_no_layer": -0.344}, "r2SCAN": {"vacuum_step_hafnia_less_silica_eV": -0.59, "slab_gap_eV": 4.301, "highest_filled_state_shares": {"Si": 0.01, "O": 0.95, "Hf": 0.03, "Sm": 0.01}, "lowest_empty_state_shares": {"Si": 0.0, "O": 0.4, "Hf": 0.59, "Sm": 0.01}, "threshold_shift_V": -0.677, "largest_force_left_eV_per_angstrom": 0.168, "dopants": {"Sm": {"effective_coordination_number": 5.19, "oxygen_bond_angstrom": 2.329, "share_of_its_oxygens_on_Si": 0.39, "share_of_its_oxygens_on_Hf": 0.61}}, "Si_O_Si_bridges": 41, "oxygens_on_one_Si": 13, "O_O_bonds": 0}, "structure_from_the_learned_potentials": {"cell_angstrom": [10.5, 10.5, 29.0], "elements": "Si O Si O O O O O O Si O O Si O O O Si O O O Si O O O Si O O O O O Si O Si Si Si Si Si Si O O O O O Si Si O O O Si O O Si O Si Si O O Si O Si O O O O Si O O O O O Si O O O O Hf O O O O Hf O O Hf O Hf Hf O O O O O Hf O Hf O Hf O Hf Hf Hf O Hf O Hf O Hf O Hf O O Hf O O Hf O Hf O O O O O O Hf Hf Hf Hf O O O O Hf O O O O O O O O O Hf O O Sm Sm O O O O Sm Sm Sm O O O O Sm O O O Sm Sm O", "tags": "11010110011110111000000011111010111100011100100100101001100110111001000112222112122212121111211211121212221122211211221112111221122222221111221211111111111111111111", "positions_angstrom": [[2.064, 5.071, 12.961], [8.979, 1.306, 15.376], [9.562, 9.841, 6.336], [10.38, 7.2, 11.8], [8.583, 8.67, 5.727], [10.092, 2.157, 11.325], [3.693, 0.515, 12.89], [3.155, 3.699, 7.891], [9.185, 4.072, 5.631], [4.773, 6.717, 10.495], [3.318, 10.401, 10.137], [4.131, 7.892, 9.566], [7.353, 7.57, 9.508], [2.905, 9.26, 7.623], [5.679, 0.509, 11.083], [5.523, 3.403, 9.326], [2.982, 9.032, 9.306], [1.441, 1.63, 7.326], [7.373, 2.01, 5.81], [2.531, 6.176, 7.34], [7.741, 3.559, 6.262], [5.068, 5.57, 7.62], [2.299, 7.861, 5.4], [6.284, 1.317, 8.082], [4.09, 0.765, 11.333], [1.297, 3.123, 9.632], [4.887, 6.918, 12.062], [5.464, 4.4, 11.844], [3.738, 3.393, 16.521], [8.574, 0.166, 7.352], [9.176, 10.216, 15.548], [7.752, 3.458, 7.917], [6.889, 9.983, 11.495], [6.849, 2.596, 8.94], [4.719, 3.722, 10.66], [8.515, 1.883, 11.575], [7.122, 0.737, 6.825], [2.515, 6.272, 5.723], [0.587, 4.054, 7.346], [8.162, 6.093, 12.431], [3.848, 2.409, 11.058], [3.883, 5.273, 9.879], [2.121, 0.061, 5.422], [1.067, 1.28, 5.757], [9.245, 6.147, 11.218], [4.037, 5.784, 5.246], [10.129, 0.573, 5.423], [1.711, 8.323, 10.115], [3.575, 5.255, 8.175], [0.416, 9.106, 6.847], [8.034, 2.588, 12.926], [7.108, 8.424, 6.426], [9.967, 4.756, 10.824], [5.492, 5.781, 6.06], [1.964, 9.177, 6.297], [8.747, 6.841, 9.856], [7.08, 8.907, 10.322], [1.657, 3.068, 8.062], [7.347, 8.009, 7.986], [0.446, 3.463, 10.972], [6.24, 6.458, 9.873], [6.373, 9.893, 6.267], [3.28, 4.494, 13.882], [1.462, 3.768, 12.194], [1.476, 7.637, 11.587], [0.985, 2.749, 5.048], [1.237, 5.369, 5.175], [7.729, 2.4, 10.25], [6.233, 7.219, 5.794], [6.572, 4.59, 5.734], [0.334, 4.105, 5.745], [1.732, 8.525, 12.882], [7.823, 3.498, 16.571], [2.332, 8.256, 22.131], [0.57, 3.323, 23.946], [4.081, 7.143, 22.418], [5.827, 5.736, 21.932], [0.638, 1.629, 20.368], [4.027, 1.379, 20.196], [7.586, 0.516, 23.883], [5.989, 0.284, 19.76], [4.077, 3.327, 23.945], [0.576, 0.514, 23.889], [4.075, 1.892, 22.42], [1.142, 5.736, 14.113], [0.581, 7.14, 22.425], [9.384, 6.177, 19.842], [7.573, 3.326, 23.942], [7.507, 6.942, 20.329], [1.088, 7.944, 15.978], [4.95, 9.362, 18.969], [6.271, 4.249, 14.388], [9.324, 4.476, 23.52], [8.921, 6.255, 15.558], [5.856, 5.912, 19.702], [2.32, 0.479, 21.935], [9.295, 0.661, 19.785], [5.671, 6.854, 17.909], [7.396, 2.968, 18.489], [2.323, 4.475, 23.52], [2.098, 0.356, 19.787], [5.825, 3.007, 22.125], [0.513, 8.49, 17.844], [4.074, 5.767, 23.886], [0.571, 1.889, 22.418], [4.088, 8.575, 23.946], [6.269, 5.847, 13.234], [0.648, 7.125, 20.318], [5.826, 4.477, 23.514], [7.581, 8.576, 23.944], [5.832, 8.259, 22.123], [3.976, 8.138, 17.801], [0.318, 4.993, 18.996], [9.324, 5.736, 21.939], [2.158, 5.716, 19.703], [0.801, 3.891, 16.313], [9.334, 9.728, 23.515], [9.335, 8.257, 22.131], [2.974, 4.002, 19.454], [2.33, 1.473, 18.16], [7.534, 1.895, 20.308], [0.586, 8.572, 23.952], [8.11, 4.856, 18.888], [7.332, 2.61, 14.784], [4.014, 2.722, 18.425], [7.577, 1.892, 22.414], [5.834, 9.725, 23.515], [7.768, 9.401, 15.851], [7.751, 9.949, 19.425], [5.829, 0.483, 21.932], [7.572, 5.768, 23.892], [7.581, 7.142, 22.419], [4.078, 0.516, 23.888], [2.322, 3.004, 22.134], [9.33, 0.482, 21.928], [2.318, 5.731, 21.936], [2.086, 1.185, 15.206], [5.856, 1.602, 18.186], [4.06, 6.736, 20.194], [6.205, 7.191, 14.764], [0.575, 5.764, 23.896], [2.333, 9.725, 23.52], [2.356, 9.124, 18.522], [9.324, 3.01, 22.126], [3.82, 2.341, 14.47], [5.788, 9.544, 14.706], [2.256, 6.2, 11.768], [6.572, 9.253, 12.855], [3.975, 8.918, 15.941], [2.625, 6.486, 17.842], [2.041, 9.6, 14.703], [7.408, 7.331, 16.6], [0.637, 1.796, 16.756], [5.804, 1.341, 14.868], [10.042, 9.523, 14.374], [9.274, 2.039, 18.302], [10.197, 10.101, 16.873], [2.467, 5.15, 15.983], [8.286, 0.29, 11.612], [0.236, 9.817, 19.436], [9.408, 7.238, 18.065], [9.568, 4.842, 17.057], [10.159, 7.334, 14.181], [5.634, 4.035, 19.055]]}, "structure_after_r2SCAN": {"cell_angstrom": [10.5, 10.5, 29.0], "elements": "Si O Si O O O O O O Si O O Si O O O Si O O O Si O O O Si O O O O O Si O Si Si Si Si Si Si O O O O O Si Si O O O Si O O Si O Si Si O O Si O Si O O O O Si O O O O O Si O O O O Hf O O O O Hf O O Hf O Hf Hf O O O O O Hf O Hf O Hf O Hf Hf Hf O Hf O Hf O Hf O Hf O O Hf O O Hf O Hf O O O O O O Hf Hf Hf Hf O O O O Hf O O O O O O O O O Hf O O Sm Sm O O O O Sm Sm Sm O O O O Sm O O O Sm Sm O", "tags": "11010110011110111000000011111010111100011100100100101001100110111001000112222112122212121111211211121212221122211211221112111221122222221111221211111111111111111111", "positions_angstrom": [[1.904, 5.391, 12.748], [8.776, 1.6, 15.168], [9.562, 9.841, 6.336], [10.13, 7.336, 11.477], [8.583, 8.67, 5.727], [10.147, 2.191, 11.449], [3.761, 0.275, 12.808], [3.155, 3.699, 7.891], [9.185, 4.072, 5.631], [4.596, 6.751, 10.52], [3.361, 10.443, 10.063], [3.908, 7.86, 9.565], [7.326, 7.525, 9.488], [2.905, 9.26, 7.623], [5.761, 0.346, 11.06], [5.556, 3.396, 9.367], [2.894, 9.093, 9.268], [1.441, 1.63, 7.326], [7.373, 2.01, 5.81], [2.531, 6.176, 7.34], [7.741, 3.559, 6.262], [5.068, 5.57, 7.62], [2.299, 7.861, 5.4], [6.284, 1.317, 8.082], [4.182, 0.67, 11.296], [1.284, 3.1, 9.63], [4.681, 7.071, 12.063], [5.333, 4.586, 11.791], [3.487, 3.857, 16.26], [8.574, 0.166, 7.352], [8.966, 10.494, 15.292], [7.752, 3.458, 7.917], [7.049, 9.904, 11.495], [6.87, 2.583, 8.938], [4.709, 3.736, 10.662], [8.538, 1.958, 11.582], [7.122, 0.737, 6.825], [2.515, 6.272, 5.723], [0.587, 4.054, 7.346], [8.037, 6.147, 12.338], [3.981, 2.351, 11.159], [3.825, 5.254, 9.858], [2.121, 0.061, 5.422], [1.067, 1.28, 5.757], [9.112, 6.084, 11.118], [4.037, 5.784, 5.246], [10.129, 0.573, 5.423], [1.491, 8.57, 9.93], [3.575, 5.255, 8.175], [0.416, 9.106, 6.847], [7.921, 2.828, 12.767], [7.108, 8.424, 6.426], [9.966, 4.733, 10.891], [5.492, 5.781, 6.06], [1.964, 9.177, 6.297], [8.551, 6.495, 9.673], [7.436, 8.891, 10.307], [1.657, 3.068, 8.062], [7.347, 8.009, 7.986], [0.487, 3.478, 10.998], [6.071, 6.618, 9.903], [6.373, 9.893, 6.267], [3.176, 5.138, 13.716], [1.607, 3.896, 12.105], [1.203, 7.824, 11.354], [0.985, 2.749, 5.048], [1.237, 5.369, 5.175], [7.83, 2.344, 10.173], [6.233, 7.219, 5.794], [6.572, 4.59, 5.734], [0.334, 4.105, 5.745], [1.423, 8.694, 12.656], [7.494, 3.825, 16.332], [1.896, 8.789, 21.885], [0.134, 3.855, 23.7], [3.645, 7.675, 22.172], [5.391, 6.268, 21.686], [0.222, 2.147, 20.125], [3.621, 1.906, 19.963], [7.15, 1.048, 23.637], [5.618, 0.799, 19.536], [3.641, 3.859, 23.699], [0.14, 1.046, 23.643], [3.639, 2.424, 22.174], [0.785, 5.957, 13.753], [0.145, 7.672, 22.179], [8.929, 6.677, 19.608], [7.137, 3.858, 23.696], [7.047, 7.428, 20.07], [0.723, 8.061, 15.716], [4.686, 9.813, 18.746], [5.923, 4.389, 14.244], [8.888, 5.008, 23.273], [8.409, 6.539, 15.292], [5.413, 6.319, 19.506], [1.884, 1.012, 21.688], [8.926, 1.155, 19.528], [5.128, 7.158, 17.706], [7.006, 3.437, 18.254], [1.887, 5.007, 23.274], [1.698, 0.887, 19.546], [5.389, 3.54, 21.878], [0.305, 8.786, 17.683], [3.638, 6.299, 23.64], [0.135, 2.422, 22.171], [3.652, 9.107, 23.7], [6.086, 6.068, 13.235], [0.185, 7.686, 20.043], [5.39, 5.009, 23.268], [7.145, 9.108, 23.698], [5.396, 8.792, 21.877], [3.604, 8.567, 17.752], [-0.146, 5.375, 18.99], [8.888, 6.268, 21.693], [1.676, 6.169, 19.552], [0.597, 4.384, 16.09], [8.898, 10.26, 23.269], [8.899, 8.79, 21.885], [2.632, 4.626, 18.972], [2.008, 1.959, 17.911], [7.138, 2.406, 20.067], [0.15, 9.105, 23.706], [7.621, 5.397, 18.583], [7.129, 2.829, 14.605], [3.666, 3.196, 18.141], [7.141, 2.424, 22.167], [5.398, 10.257, 23.269], [7.559, 9.716, 15.601], [7.362, 10.448, 19.234], [5.393, 1.015, 21.686], [7.136, 6.3, 23.646], [7.145, 7.675, 22.173], [3.642, 1.048, 23.642], [1.886, 3.536, 21.888], [8.894, 1.015, 21.682], [1.882, 6.264, 21.69], [1.908, 1.602, 14.842], [5.493, 2.062, 17.921], [3.625, 7.261, 19.956], [5.774, 7.386, 14.69], [0.139, 6.297, 23.65], [1.897, 10.257, 23.274], [2.046, 9.698, 18.364], [8.888, 3.542, 21.88], [3.713, 2.878, 14.24], [5.368, 9.774, 14.348], [2.046, 6.415, 11.46], [6.76, 9.072, 12.808], [3.612, 9.142, 15.829], [1.929, 7.177, 17.785], [1.705, 9.904, 14.482], [7.036, 7.72, 16.551], [0.39, 2.203, 16.378], [5.614, 1.594, 14.635], [9.792, 9.871, 14.052], [8.899, 2.521, 18.062], [10.123, 10.37, 16.495], [2.174, 5.82, 15.754], [8.316, 0.376, 11.723], [-0.158, 10.331, 19.087], [9.103, 7.644, 17.801], [9.255, 5.218, 16.847], [9.708, 7.621, 13.873], [5.253, 4.426, 18.925]]}, "notes_on_the_results": {"known_limit": "Where our DFT code holds a lanthanide's 4f shell in the core, it uses pslibrary's PAW files with an added f projector. That projector was set by agreement with VASP, so a repeat in VASP isn't wholly independent. "}, "run_times": ["melt and quench of 2 cells with the learned potential PET-MAD, 64 runs (164 atoms): 2,172 to 5,386 s each on 4 vCPUs (AMD EPYC, Intel Xeon).", "r²SCAN relaxation in our DFT code, 128 runs (164 atoms): 154 to 1,190 s each on 16 vCPUs (AMD EPYC, Intel Xeon).", "HSE06 single point in our DFT code, 4 runs (164 atoms): 457 to 624 s each on 16 vCPUs (AMD EPYC)."]}